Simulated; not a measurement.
{"series": "V through sheets with O in place of one chalcogen of the upper face", "what_changes": "the sheet", "about": "These values are gathered from the members' own records, and the series may have further members that aren't given here. A pair of members is compared in the methods that have both. The methods disagree on it if two put it in opposite orders, each by more than any stated margin, and it's otherwise too close to tell if one is within that margin. Signs are counted likewise. A percentage is null where the mean size is within the margin. Agreement between methods doesn't show that they're right.", "quantities": [{"quantity": "the barrier for one neutral atom to pass through, from where it lands on the upper face (0 where it falls into the opening; a low one can hide a deep trap, as it leaves out the energy to get away), in eV", "methods_and_checks": ["Plane-wave PAW DFT in our DFT code, on a neutral, free-standing sheet. r²SCAN+rVV10 (in TaS₂ and NbS₂, rev-vdW-DF2) relaxed the minima and paths, which the learned potential PET-MAD-S 1.6 proposed, and the other functionals are single points at its structures. The barriers are unchecked, as we found no measured one for a metal's passage through a known opening. Against related measurements, mostly on supported sheets or bulk crystals, r²SCAN+rVV10 missed two of our marks. Taking a top under the free atom's energy plus 0.3 eV as passable, it gave 4 of 5 reported outcomes (3 of them inferred with DFT's help), but not the only one that was blocked, Au at bilayer silica. For K on graphene it gave a binding 46% (0.46 eV) stronger, and a height just over 7% lower, than those on graphite, against marks of 25% and 7%. It met our marks on 6 bond lengths in graphene's holes (1.2% off on average; 4 are EXAFS fits of N-doped carbon powders) and on adatoms' sites and magnetism (5 of 6 right, but not Co's site). The search can miss a lower path or minimum. A second one, with other random starts and twice the effort, moved 5 of 58 random cases' barriers by over 0.1 eV: one down by 0.4 eV (53%), and four up by 8 to 14%. Another learned potential led DFT to a barrier over 0.1 eV lower in 2 of 27 (by 4 to 5%), and to such a deeper minimum in 1 of 28 (by 7% of its binding). Cells about twice as large moved 10 barriers by 0.05 eV on average (1.5% of their mean, but 45% of the smallest), and their binding energies by up to 7%, though the cases that depend most on the k-mesh weren't among them. In 4 cases VASP, on the same structures, differed by up to 0.02 eV in the barrier (at most 8%) and up to 0.13 eV in the binding energy (29% of that one)."], "members": [{"member": "monolayer 1H-MoSe₂", "note": "A trap lies on the path, out of which the atom has to climb about 2.7 eV in r²SCAN+rVV10, more than the barrier from above. In r²SCAN+rVV10 the cell's moment is 5 μB at the upper landing and 1 at the top, so the barrier assumes that the spin changes freely on the way.", "HSE06+rVV10": 2.25, "rev-vdW-DF2": 1.42, "RPBE": 1.6}, {"member": "monolayer 1H-MoS₂", "note": "In r²SCAN+rVV10 the cell's moment is 3 μB at the upper landing and 1 at the top, so the barrier assumes that the spin changes freely on the way.", "r²SCAN+rVV10": 2.48, "HSE06+rVV10": 2.67, "rev-vdW-DF2": 2.17, "RPBE": 2.45}, {"member": "monolayer 1H-MoTe₂", "note": "A trap lies on the path, out of which the atom has to climb about 2.6 eV in r²SCAN+rVV10, more than the barrier from above. On the way from below the atom meets a trap, out of which it has to climb about 1.2 eV in r²SCAN+rVV10, more than the barrier from that side.", "r²SCAN+rVV10": 1.53, "HSE06+rVV10": 1.82, "rev-vdW-DF2": 1.25, "RPBE": 1.22}, {"member": "monolayer 1H-TaS₂", "rev-vdW-DF2": 2.71, "r²SCAN+rVV10": 2.95, "RPBE": 2.73}, {"member": "monolayer 1H-WSe₂", "note": "On the way from below the atom meets a trap, out of which it has to climb about 2.0 eV in r²SCAN+rVV10, more than the barrier from that side. In r²SCAN+rVV10 the cell's moment is 5 μB at the upper landing and 1 at the top, so the barrier assumes that the spin changes freely on the way. The path crosses the sheet about 3.4 Å from the defect's middle, and so beside the opening.", "r²SCAN+rVV10": 1.83, "HSE06+rVV10": 2.08, "rev-vdW-DF2": 1.27, "RPBE": 1.31}, {"member": "monolayer 1H-WS₂", "note": "In r²SCAN+rVV10 the cell's moment is 3 μB at the upper landing and 1 at the top, so the barrier assumes that the spin changes freely on the way.", "r²SCAN+rVV10": 3.47, "HSE06+rVV10": 3.96, "rev-vdW-DF2": 3.07, "RPBE": 3.34}]}, {"quantity": "the atom's binding energy in the deepest minimum that was found at the opening with the sheet's atoms in their places, from the free atom (positive where it binds), in eV", "methods_and_checks": ["Plane-wave PAW DFT in our DFT code, on a neutral, free-standing sheet. r²SCAN+rVV10 (in TaS₂ and NbS₂, rev-vdW-DF2) relaxed the minima and paths, which the learned potential PET-MAD-S 1.6 proposed, and the other functionals are single points at its structures. The barriers are unchecked, as we found no measured one for a metal's passage through a known opening. Against related measurements, mostly on supported sheets or bulk crystals, r²SCAN+rVV10 missed two of our marks. Taking a top under the free atom's energy plus 0.3 eV as passable, it gave 4 of 5 reported outcomes (3 of them inferred with DFT's help), but not the only one that was blocked, Au at bilayer silica. For K on graphene it gave a binding 46% (0.46 eV) stronger, and a height just over 7% lower, than those on graphite, against marks of 25% and 7%. It met our marks on 6 bond lengths in graphene's holes (1.2% off on average; 4 are EXAFS fits of N-doped carbon powders) and on adatoms' sites and magnetism (5 of 6 right, but not Co's site). The search can miss a lower path or minimum. A second one, with other random starts and twice the effort, moved 5 of 58 random cases' barriers by over 0.1 eV: one down by 0.4 eV (53%), and four up by 8 to 14%. Another learned potential led DFT to a barrier over 0.1 eV lower in 2 of 27 (by 4 to 5%), and to such a deeper minimum in 1 of 28 (by 7% of its binding). Cells about twice as large moved 10 barriers by 0.05 eV on average (1.5% of their mean, but 45% of the smallest), and their binding energies by up to 7%, though the cases that depend most on the k-mesh weren't among them. In 4 cases VASP, on the same structures, differed by up to 0.02 eV in the barrier (at most 8%) and up to 0.13 eV in the binding energy (29% of that one)."], "members": [{"member": "monolayer 1H-MoSe₂", "note": "In r²SCAN+rVV10 a minimum with an atom of the sheet out of its place lies 0.51 eV deeper.", "r²SCAN+rVV10": 2.62, "HSE06+rVV10": 2.43, "rev-vdW-DF2": 2.87, "RPBE": 2.09}, {"member": "monolayer 1H-MoS₂", "r²SCAN+rVV10": 2.66, "HSE06+rVV10": 2.5, "rev-vdW-DF2": 2.91, "RPBE": 2.15}, {"member": "monolayer 1H-MoTe₂", "r²SCAN+rVV10": 3.69, "HSE06+rVV10": 3.59, "rev-vdW-DF2": 4.12, "RPBE": 3.2}, {"member": "monolayer 1H-TaS₂", "rev-vdW-DF2": 5.72, "r²SCAN+rVV10": 5.05, "RPBE": 4.87}, {"member": "monolayer 1H-WSe₂", "note": "In r²SCAN+rVV10 a minimum with an atom of the sheet out of its place lies 0.61 eV deeper. The path crosses the sheet about 3.4 Å from the defect's middle, and so beside the opening.", "r²SCAN+rVV10": 2.11, "HSE06+rVV10": 1.99, "rev-vdW-DF2": 2.34, "RPBE": 1.55}, {"member": "monolayer 1H-WS₂", "r²SCAN+rVV10": 2.12, "HSE06+rVV10": 2.05, "rev-vdW-DF2": 2.32, "RPBE": 1.55}], "agreement": {"margin": 0.1, "all methods": {"on_each_member's_sign": {"agree": 6, "disagree": 0}, "on_each_pair's_order": {"agree": 13, "disagree": 0}}, "rev-vdW-DF2 against r²SCAN+rVV10": {"on_each_member's_sign": {"agree": 6, "disagree": 0}, "on_each_pair's_order": {"agree": 13, "disagree": 0}, "mean_difference": 0.338, "mean_absolute_difference_as_percent_of_the_mean_size": 11.1, "mean_absolute_difference_in_changes_between_members_as_percent_of_their_mean_size": 15.2}, "RPBE against r²SCAN+rVV10": {"on_each_member's_sign": {"agree": 6, "disagree": 0}, "on_each_pair's_order": {"agree": 13, "disagree": 0}, "mean_difference": -0.473, "mean_absolute_difference_as_percent_of_the_mean_size": 15.6, "mean_absolute_difference_in_changes_between_members_as_percent_of_their_mean_size": 11.2}, "HSE06+rVV10 against r²SCAN+rVV10": {"on_each_member's_sign": {"agree": 5, "disagree": 0}, "on_each_pair's_order": {"agree": 8, "disagree": 0}, "mean_difference": -0.128, "mean_absolute_difference_as_percent_of_the_mean_size": 4.8, "mean_absolute_difference_in_changes_between_members_as_percent_of_their_mean_size": 8.1}}}]}